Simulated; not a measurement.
{"formula": "BiCuS2", "space_group": "Pnma", "property": "point defect", "of": {"defect": "interstitial S"}, "method": {"name": "r²SCAN+rVV10 supercell at one k-point, searched from several starting structures in PBEsol, corrected for its size, and set against HSE06's band edges", "program": "VASP 6.6.1, with our DFT code for the band edges and the permittivity, and pydefect 0.10.1 for the correction", "known_error": "This sort of defect wasn't checked systematically, but donors' levels deeper than 0.1 eV were 0.4 eV from measured ones on average, and anion vacancies' 0.6 eV; formation energies were 0.5 eV off for Schottky and Frenkel pairs, nearly all in halides, and a like calculation of neutral oxygen vacancies was 0.8 eV off."}, "notes": ["Charges from +2 to −2 were calculated, in a supercell of 64 atoms whose images lie 9.9 Å apart. There, at one mean-value k-point, away from Γ, VASP relaxed 16 defect structures with PBEsol, and then, with r²SCAN+rVV10, the best at each charge that the defect held. A relaxation stops, often at its first step in the second functional, once it is predicted to gain under 4 meV more in the first or 8 meV in the second, and that gain is counted. One that runs out of steps may have up to 50 meV left. The size correction (after Kumagai and Oba) uses a static permittivity of 17 to 38 by axis.", "The remaining notes are on the crystal's structure and ground state.", "r²SCAN+rVV10 puts Cu's and Ag's filled d levels too high, so such a compound's gap is typically 0.6 to 1.1 eV too narrow, and can close.", "With spin–orbit coupling a gap in r²SCAN+rVV10 is usually too narrow, so it needn't be nearer the real one than the gap without."], "caution": "Some of these results are doubtful; see the notes after them.", "values": {"host_band_gap_eV": 1.3, "stable_charges": [0, -2], "transition_levels": [{"charges": "0/-2", "above_valence_band_eV": 1.21, "below_conduction_band_eV": 0.09}], "formation_energy_with_fermi_level_at_valence_band_top_eV": {"+2": 2.87, "+1": 2.05, "0": 2.02, "-1": 3.54, "-2": 4.44}, "formation_energy_with_fermi_level_in_mid_gap_eV": 2.02, "growth_for_these_energies": {"favours_the_defect": "most", "chemical_potentials_from_elements_at_0_K_eV": {"S": -0.59}, "in_equilibrium_with": ["solid Bi₂S₃ from the Materials Project", "solid Cu₃S₂ (structure by analogy)"]}, "opposite_growth": {"chemical_potentials_from_elements_at_0_K_eV": {"S": -0.69}, "in_equilibrium_with": ["elemental Cu", "solid Bi₂S₃ from the Materials Project"], "adds_to_formation_energy_eV": 0.11}, "capture_of_a_carrier": {"charge_before": -2, "captures": "hole", "zero_phonon_line_eV": 0.89, "relaxation_energy_eV": 0.09, "mean_phonon_energy_meV": null, "huang_rhys_factor": null, "classical_barrier_to_nonradiative_capture_eV": null, "emission_peak_if_radiative_eV": 0.81, "emission_width_at_300_K_eV": 0.16}}, "structure": {"cell": {"a": 6.18, "b": 3.891, "c": 14.362}, "sites": [["Bi", "4c", 0.2323, 0.25, 0.0623], ["Cu", "4c", 0.2443, 0.25, 0.8285], ["S", "4c", 0.1389, 0.25, 0.4011], ["S", "4c", 0.377, 0.25, 0.6804]], "relaxed_in": "r²SCAN+rVV10", "starting_structure": "a measured one from the Crystallography Open Database"}, "ground_state": {"method": "r²SCAN+rVV10", "program": "our DFT code", "energy_above_hull_meV_per_atom": 0, "magnetic_order": "none"}, "notes_on_the_results": {"notes": ["Aligned by the mean electrostatic potential, HSE06's valence-band top lies 0.55 eV below r²SCAN+rVV10's, and its conduction-band bottom 0.03 eV above r²SCAN+rVV10's, whose gap is 0.72 eV with the supercell's settings. These values leave out spin–orbit coupling, which narrows the ground state's gap by 0.17 eV. Unless it is said below, a deep level stays put while those edges move, so its depth changes by that edge's shift.", "The level (0/−2) takes more than one electron at once (negative U), and there the charge −1 lies 0.31 eV higher. No positive state was found to be stable in the gap (though the crossing (+1/0) lies only 0.02 eV inside the valence band).", "At a charge of −2, it has 2 Cu at 2.29 Å and 1 Bi at 2.54 Å. At a charge of 0, it has 1 S at 2.00 Å and 2 Cu at 2.36 Å, and one S atom has moved 0.9 Å away from it.", "From its element at 0 K, whatever else that would form, it costs 0.59 eV less.", "At a charge of −2 the defect can capture a hole from the valence-band top, which frees 0.89 eV. The atoms then move, by 2.5 amu^½ Å in mass-weighted distance, and give 0.09 eV to phonons, so the emission peaks at 0.81 eV. Of that relaxation, 0.02 eV is the correction for the cell's size, mostly for the ions' polarisation beyond it. The motion and its forces are only those within the cell. They relax too little within the cell for the phonons' energy to be told from noise, but by a classical estimate the band is 0.16 eV wide at half its height at 300 K. As it came, that energy is 22 meV, for a Huang–Rhys factor of 4.1, which is only for information. The two states' parabolas cross 1.8 eV up, which is the classical barrier to capture without light. Any error in HSE06's gap passes into these energies. This capture is at the level (−1/−2), 0.89 eV above the valence-band top and 0.40 eV below the conduction-band bottom. That isn't among the levels above, since the state at a charge of −1 misses being stable by 0.31 eV where it comes nearest. In that state, with one unpaired electron and 51% of the atoms' spin on two Cu and one S, it has 2 Cu at 2.27 Å and 1 Bi at 2.54 Å. With so little relaxation the barrier can't be told from noise either. In our tests in GaN, this method's emission peaks were 0.15 to 0.9 eV too low.", "That near the conduction-band bottom, and at so high a charge, (0/−2) may not lie in the gap at all, given the error of the correction for the cell's size.", "At a charge of +2 and +1, where it isn't stable, the last carriers may be the band's own, which only so small a cell holds near the defect. Each charge's spin was chosen at a k-point that splits degenerate levels, and in PBEsol unless another came close there, so a higher one may be the true one. Only its likeliest places were calculated, so a lower one may have been missed. Only the nearest neighbours are listed, so longer bonds may be left out."]}, "run_times": {"this_property": ["Our DFT code, r²SCAN single point, 2 runs (16 atoms): 7 s (24 k-points) and 14 s (112 k-points) on 4 vCPUs (AMD EPYC).", "Our DFT code, r²SCAN single point with band energies, 2 runs (16 atoms, 80 k-points): 9 s (bands at 52 k-points) and 12 s (bands at 103 k-points) on 16 vCPUs (AMD EPYC).", "Our DFT code, r²SCAN single point with band energies, 2 runs (16 atoms): 16 s (80 k-points, bands at 22 k-points) and 18 s (64 k-points, bands at 4 k-points) on 4 vCPUs (AMD EPYC).", "Our DFT code, HSE06 single point with band energies (16 atoms, 64 k-points, bands at 5 k-points): 2.5 min on 32 vCPUs (AMD EPYC).", "Our DFT code, r²SCAN DFPT Γ-point phonons, permittivity and Born charges with their ground state (16 atoms, 80 k-points, 288-point k-mesh for the density and further k-points of its own for the field's response): 4.0 min on 16 vCPUs (AMD EPYC).", "pydefect, finite-size charge corrections, 17 runs: 2 to 3 s each on 4 vCPUs, summing to 48 s.", "Its runs, timed or not, include those on the perfect crystal, and any on an element, but not those behind its hull of competing phases."]}}